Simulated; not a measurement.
{"step": "CH3CH(CH3)OH* → CH3CH(CH2)OH* + H*", "covered_by": "acac*, 4 in the cell, or 2.3 a nm²", "abbreviations": {"acac": "acetylacetonate, C5H7O2"}, "face": "Mo(110)", "about": "Part of a network of reactions for the thermal atomic layer deposition of Mo on itself. The slab was cut from the crystal at rev-vdW-DF2's lattice (a = 3.149 Å), and is 6.7 Å thick, with its lowest 50% of atoms held. In rev-vdW-DF2's tests of this slab with Cl, CO and an adatom, a finer k-mesh than the energies' moved an energy of adsorption by up to 0.03 eV (1.5%), a wider cell (where the site was the same) by 0.02 eV (0.8%), and more held layers by 0.02 eV (0.9%), where the percentages are of those energies' mean size. ", "method": "Plane-wave PAW DFT in our DFT code. rev-vdW-DF2 made the structures and vibrations, from starts that learned potentials proposed, and r²SCAN+rVV10, optB88-vdW and RPBE are single points on those structures. optB88-vdW is close kin to rev-vdW-DF2, so their agreement shows little. RPBE has no dispersion, so it binds large fragments too weakly, to the slab and to each other. A star marks what is adsorbed. Energies are electronic, with no zero-point energy unless they say so. PET-MAD ran with D3 dispersion. The slab is Mo100, with its lowest 50 atoms held, in a cell of 1.75 nm² by 25 Å, with a dipole correction. Its k-mesh is 2×2 shifted for structures and 3×3 for energies, which are extrapolated from a Gaussian smearing of 0.2 eV. Each energy had a search for lower electronic states. rev-vdW-DF2's also tested for a magnet, and the other methods have spin only where it found one. In a bond or a structure the slab's atoms are marked (s) and the layer's (l), and z is from the slab's highest atom under the layer alone. Atoms count as bonded within 1.22 times the sum of their covalent radii plus 0.1 Å, and hollows of different stacking aren't told apart. Wavenumbers are with the slab held still, so by the reduced mass the stretch of a bond to one of its atoms is too low, by up to about half where that atom is much the lighter. The layer is held still too, so the stretch of a heavy atom's bond to one of its light atoms can be several times too low. The layer's copies are spectators, and whatever the equation names is added to them. Every structure has that same count, which stay whole on the slab but are arranged anew, and its energy is taken against the layer alone, as its own search arranged it, which needn't be the lowest way. What is added can squeeze the spectators into the rest of a small cell, which can cost more than on a wide face at this coverage. Only a metal atom that is added, bare or in a complex, may bond to spectators, and not if one of its ligands is their like. Any other bond to one counts as another species, and so as another step. Whether such a layer would form, or last at a process's temperature, isn't tested here. Each reactant and product is at its lowest found, in a cell of its own with the whole layer.", "the_layer_alone_in_rev-vdW-DF2": {"copies_by_their_bonds": {"C to 1 Mo (×2); C to 2 Mo; O to 2 Mo (×2)": 3, "C to 2 Mo (×3); O to 2 Mo; O to 3 Mo": 1}}, "search": "The learned potential PET-MAD began 18 scans and 40 guesses with the bonds half made, tried tops in 112 further arrangements of the spectators, and refined the lowest. DFT tried 3 of its lowest paths, and a lower one may exist. Moves between sites, of the spectators too, are taken to be faster than the step.", "known_errors": ["Against 15 barriers of small molecules on Ru, Rh, Ir and NiAl, derived from measurements (three are those of functionals that match molecular beams, one of them RPBE), the mean absolute error was 0.41 eV (46% of the mean size) in rev-vdW-DF2, 0.50 (55%) in r²SCAN+rVV10, 0.35 (39%) in optB88-vdW and 0.16 (18%) in RPBE. On average rev-vdW-DF2 put the 7 from the gas 0.56 eV (77%) too low, the 5 splittings on the surface 0.29 eV (31%) too low and the 3 recombinations 0.28 eV (22%) too high. In rev-vdW-DF2, 29 differences between them of over 0.2 eV (0.87 on average) were 58% off, and 86% had the right sign. So rev-vdW-DF2 missed our pass mark (0.2 eV and 25%, with differences under 50% off and 85% right in sign). RPBE met it. Trends between faces are barely tested. No measured case had a halogen, a precursor or a large ligand, or was on Mo or a silicide.", "That check is of clean faces. Among spectators only two values were checked, water's binding among O on Ru and CO's barrier to burning among O on Rh (with 0.44 of a layer, against the measured 0.5), and the mean absolute error was 0.18 eV (20% of the mean size) in rev-vdW-DF2, 0.33 (37%) in r²SCAN+rVV10, 0.18 (21%) in optB88-vdW and 0.27 (30%) in RPBE. These are too few for a pass.", "A lower arrangement may exist. A fragment that is no step's reactant has seldom had such a start.", "Of 161 random states and tops on covered faces, a search twice as long from another seed found one lower by over 0.1 eV for 29 (18%), by 1.12 eV at most, and only a higher one for 25. It found one for 1 of the 2 that had none.", "In 14 random cases with no spin in the narrower cells, VASP's r²SCAN+rVV10 gave the saddles' heights over their two ends within 0.008 eV of this program's on average (1.0% of their mean size), and 0.04 eV at worst."], "outcome": "The top is a saddle that was converged on DFT's forces, with a negative curvature along its mode. DFT relaxations from its two sides gave the structures before and after it. Those could stop at 0.05 eV/Å, so either may be a shelf and no true minimum.", "top_above_the_reactants_eV": {"covered": {"rev-vdW-DF2": 0.85, "r²SCAN+rVV10": 0.79}, "clean": {"rev-vdW-DF2": 0.69, "r²SCAN+rVV10": 0.69, "optB88-vdW": 0.77, "RPBE": 0.97}}, "top_above_the_free_molecule_eV": {"covered": {"rev-vdW-DF2": 0.23, "r²SCAN+rVV10": -0.05, "optB88-vdW": 0.37, "RPBE": 1.79, "range": "1.84 eV, 302% of their mean size (0.42 eV without RPBE)", "signs": "differ"}, "clean": {"rev-vdW-DF2": -0.34, "r²SCAN+rVV10": -0.5, "optB88-vdW": -0.31, "RPBE": 0.84}}, "rise_of_the_top_from_the_clean_face_eV": {"rev-vdW-DF2": 0.57, "r²SCAN+rVV10": 0.45, "optB88-vdW": 0.68, "RPBE": 0.95, "range": "0.50 eV, 75% of their mean size (0.23 eV without RPBE)", "signs": "agree"}, "rates": {"about": "By transition-state theory, at kT/h over the highest in free energy of the top and the two sides, with no tunnelling, diffusion or count of equivalent paths. Where two fragments meet, a constant is per site, and is to be multiplied by both coverages. The adsorbate's atoms vibrate harmonically on a rigid slab, with imaginary modes and those under 50 cm⁻¹ raised to that, which understates the entropy of what is loosely bound. They leave out the layer's own vibrations and the entropy of its arrangements. The products apart have no energy here, so no rise to them is counted.", "°C": [200, 300, 400], "forward": {"rev-vdW-DF2_zero_point_change_to_the_top_eV": -0.18, "rev-vdW-DF2_prefactor_over_the_top_at_300_°C_per_s": "3.4e+12", "log10_rate_constant_per_s": {"rev-vdW-DF2": [5.3, 6.6, 7.5], "r²SCAN+rVV10": [6.0, 7.2, 8.0], "optB88-vdW": [3.5, 5.1, 6.3], "RPBE": [4.2, 5.7, 6.8], "range": [2.5, 2.1, 1.7], "range_without_RPBE": [2.5, 2.1, 1.7]}}, "from_the_gas": {"about": "Of an ideal gas that is trapped at every collision, and then either leaves or takes this step, on 15 sites a nm². It assumes a free way to where the path begins, which may be a ready hole in the layer, so the real chance may be orders of magnitude lower.", "collisions_per_site_and_s_at_10_Pa": [10000.0, 9500.0, 8700.0], "log10_chance_per_collision_if_the_way_in_is_free": {"rev-vdW-DF2": [-6.3, -5.9, -5.7], "r²SCAN+rVV10": [-3.2, -3.4, -3.5], "optB88-vdW": [-7.7, -7.1, -6.6], "RPBE": [-22.8, -19.6, -17.3], "range": [19.6, 16.2, 13.8], "range_without_RPBE": [4.5, 3.7, 3.1]}}}, "in_rev-vdW-DF2": {"apart": {"CH3CH(CH3)OH*": "O to 2 Mo", "H*": "H to 3 Mo"}, "along_the_path": {"before": {"eV_against_the_top_on_the_structures_mesh": -0.58, "parting_C1–H4_Å": 1.11, "bonded": "O to 1 Mo"}, "top": {"eV_against_the_top_on_the_structures_mesh": 0.0, "parting_C1–H4_Å": 1.48, "bonded": "C to 1 Mo; H to 2 Mo; O to 1 Mo"}, "after": {"eV_against_the_top_on_the_structures_mesh": -0.79, "parting_C1–H4_Å": 2.46, "bonded": "C to 1 Mo; H to 3 Mo; O to 1 Mo"}}, "at_the_top": {"bonds_to_the_slab_Å": {"C1–Mo(s)": [2.43], "H4–Mo(s)": [1.85, 2.17], "O11–Mo(s)": [2.29]}, "own_bonds_Å": {"C1–C5": 1.51, "C5–C7": 1.52, "C5–O11": 1.47}, "bader_charge_e": -0.4, "bader_charges_e": {"C1": -0.21, "C5": 0.43, "C7": 0.02, "O11": -1.09}, "work_function_eV": {"the_layer_alone": 3.74, "with_it": 3.34}, "wavenumbers_cm-1": "1082i 71 101 132 174 206 220 245 401 436 466 480 521 745 797 903 953 1001 1053 1107 1122 1220 1291 1339 1356 1373 1437 1437 1583 2840 2916 2929 2976 2997 3017 3570", "to_the_nearest_spectators_Å": ["H12–H(l) 2.10", "H3–H(l) 2.12", "H3–H(l) 2.34"], "structure_Å": "C1 0.00 0.00 2.39; H2 0.78 0.52 2.97; H3 0.21 -1.08 2.46; H4 0.18 1.00 1.31; C5 -1.36 0.30 2.98; H6 -1.61 1.37 2.79; C7 -1.48 -0.03 4.45; H8 -1.26 -1.09 4.63; H9 -2.50 0.19 4.83; H10 -0.77 0.58 5.03; O11 -2.33 -0.51 2.23; H12 -3.22 -0.40 2.61; Mo(s) 0.21 -0.30 -0.01; Mo(s) -0.72 2.26 -0.20; Mo(s) -2.61 -0.27 -0.03; H(l) -3.72 1.57 3.16; H(l) 2.19 -1.69 2.92; H(l) -0.87 -3.11 2.02"}}, "notes": ["Some of the clean face's values are from a cell of another width.", "In RPBE the reactant lies above the free molecule at this structure, so barriers and rates from that state mean little there."], "doubts": ["The barrier to getting through the layer from the gas has no estimate here, and may be what limits this step."], "run_times": ["a search for a fragment's layers with the learned potential PET-MAD (212 atoms): 4,289 s on 16 vCPUs (AMD EPYC).", "anneals by molecular dynamics, and relaxations with a learned potential, and not DFT (156 atoms): 136 s on one shared H100.", "relaxations with a learned potential, and not DFT (156 atoms): 3 s on one shared H100.", "rev-vdW-DF2 relaxation of a slab in our DFT code, 4 runs (156 atoms): 498 to 811 s each on 16 vCPUs (AMD EPYC).", "a run of our DFT code that needed more memory, 3 runs (156 to 168 atoms): 304 to 452 s each on 16 vCPUs (AMD EPYC).", "rev-vdW-DF2 single point on a slab in our DFT code, with a search for lower electronic states, 3 runs (156 to 168 atoms): 368 to 485 s each on 32 vCPUs (AMD EPYC).", "a search for a fragment's poses with the learned potential PET-MAD (112 atoms): 596 s on 16 vCPUs (AMD EPYC).", "a search for a step's saddles with the learned potential PET-MAD, 2 runs (112 to 168 atoms): 907 to 3,122 s each on 16 vCPUs (AMD EPYC, Intel Xeon).", "a search for a fragment's poses among spectators with the learned potential PET-MAD (168 atoms): 1,499 s on 16 vCPUs (AMD EPYC).", "rev-vdW-DF2 search for a saddle and its ends in our DFT code, with the learned potential PET-MAD choosing the steps (168 atoms): 2,010 s on 16 vCPUs (AMD EPYC).", "r²SCAN+rVV10 single point on a slab in our DFT code, with a search for lower electronic states, 2 runs (156 to 168 atoms): 349 to 420 s each on 16 vCPUs (AMD EPYC).", "optB88-vdW single point on a slab in our DFT code, with a search for lower electronic states, 2 runs (156 to 168 atoms): 120 to 179 s each on 16 vCPUs (AMD EPYC).", "RPBE single point on a slab in our DFT code, with a search for lower electronic states, 2 runs (156 to 168 atoms): 137 to 149 s each on 16 vCPUs (AMD EPYC).", "rev-vdW-DF2 single point on a slab in our DFT code, with a search for lower electronic states (156 atoms): 78 s on 16 vCPUs (AMD EPYC).", "rev-vdW-DF2 force constants of an adsorbate by finite differences in our DFT code, 2 runs (168 atoms): 1,676 to 4,657 s each on 16 vCPUs (AMD EPYC, Intel Xeon)."]}